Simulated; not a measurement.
{"formula": "La2Ni3PdGa2", "space_group": "P3m1", "property": "electric field gradients and quadrupole couplings", "method": {"name": "r²SCAN", "program": "our DFT code", "known_error": "In our tests on 74 crystals, 83 quadrupole couplings of various elements lay typically 10% from the measured ones, and within 25% four times in five, though small ones can be far off."}, "notes": ["The gradients are for atoms at rest. Vzz is the tensor's principal value of largest size. A coupling is the size of eQVzz/h, for the isotope's tabulated quadrupole moment Q (Stone, IAEA, INDC(NDS)-0833, 2021). A site's number counts its element's sites in the structure's order.", "The gradient at Pd is what is left of large parts that cancel. In our repeats of gradients over 0.3 × 10²¹ V/m² that passed our other checks, our DFT code's and VASP's sizes differed by over a quarter at 3 of 36 sites of Pd and 12 of 55 of Pt."], "caution": "Some of these results are doubtful; see the notes after them.", "values": {"sites": {"La1": {"Vzz_1e21_V_per_m2": -8.23, "asymmetry": 0.0, "isotope": "139La", "quadrupole_coupling_size_MHz": 41.0, "highest_NQR_line_MHz": 8.79}, "La2": {"Vzz_1e21_V_per_m2": -10.6, "asymmetry": 0.0, "isotope": "139La", "quadrupole_coupling_size_MHz": 52.6, "highest_NQR_line_MHz": 11.3}, "Ni1": {"Vzz_1e21_V_per_m2": 6.57, "asymmetry": 0.0, "isotope": "61Ni", "quadrupole_coupling_size_MHz": 25.7, "highest_NQR_line_MHz": 12.9}, "Ni2": {"Vzz_1e21_V_per_m2": 3.19, "asymmetry": 0.0, "isotope": "61Ni", "quadrupole_coupling_size_MHz": 12.5, "highest_NQR_line_MHz": 6.25}, "Ni3": {"Vzz_1e21_V_per_m2": 6.15, "asymmetry": 0.0, "isotope": "61Ni", "quadrupole_coupling_size_MHz": 24.1, "highest_NQR_line_MHz": 12.0}, "Pd": {"Vzz_1e21_V_per_m2": 10.3, "asymmetry": 0.0, "isotope": "105Pd", "quadrupole_coupling_size_MHz": 164, "highest_NQR_line_MHz": 49.2}, "Ga1": {"Vzz_1e21_V_per_m2": 11.2, "asymmetry": 0.0, "Vzz_axis": "along c", "isotope": "69Ga", "quadrupole_coupling_size_MHz": 46.2, "highest_NQR_line_MHz": 23.1}, "Ga2": {"Vzz_1e21_V_per_m2": 8.96, "asymmetry": 0.0, "Vzz_axis": "along c", "isotope": "69Ga", "quadrupole_coupling_size_MHz": 37.0, "highest_NQR_line_MHz": 18.5}}}, "structure": {"cell": {"a": 4.237, "c": 9.719}, "sites": [["La", "1a", 0, 0, 0], ["La", "1b", "1/3", "2/3", 0.4895], ["Ni", "1a", 0, 0, 0.2817], ["Ni", "1a", 0, 0, 0.6917], ["Ni", "1b", "1/3", "2/3", 0.203], ["Pd", "1b", "1/3", "2/3", 0.8052], ["Ga", "1c", "2/3", "1/3", 0.2438], ["Ga", "1c", "2/3", "1/3", 0.7278]], "relaxed_in": "r²SCAN", "starting_structure": "a calculated one from the Open Quantum Materials Database"}, "ground_state": {"method": "r²SCAN", "program": "our DFT code", "energy_above_hull_meV_per_atom": 39, "magnetic_order": "none"}, "notes_on_the_results": {"notes": ["By Löwdin's projections, Ga1's p orbital along the axis of Vzz holds 0.76 electrons, and the two across it 0.94 each on average; Ga2's p orbital along the axis of Vzz holds 0.76 electrons, and the two across it 0.88 each on average. These counts move charge from anions to cations, so they compare only between sites with like neighbours, and to about 0.03 electron. In our tests an imbalance of under 0.2 electron followed the gradient poorly.", "The gradient at Ni1, Ni2 and Ni3 is less sure than the known error says. In our repeats of gradients over 0.3 × 10²¹ V/m² that passed our other checks, our DFT code's and VASP's sizes differed by over a quarter at 17 of 48 sites of Ni and 12 of 44 of Ir, against 4% of all others.", "At La1, La2, Ni1, Ni2, Ni3 and Pd, a coarser mesh of k-points may change the gradient by up to a quarter, or by 0.04 × 10²¹ V/m² where it is small."]}, "run_times": {"this_property": ["Our DFT code, r²SCAN single point with electric field gradients, 2 runs (8 atoms): 27 s (1,575 k-points) and 48 s (3,087 k-points) on 16 vCPUs (AMD EPYC).", "Our DFT code, r²SCAN single point (8 atoms, 576 k-points): 49 s on 4 vCPUs (AMD EPYC).", "Together these used 23 vCPU-minutes."]}}